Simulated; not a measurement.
{"formula": "LiCa2SiN3", "space_group": "P2_1/c", "property": "dielectric response", "method": {"name": "r²SCAN perturbation theory, at 0 K", "program": "dft", "known_error": "In our tests against measurements, in r²SCAN, electronic permittivities of main-group and closed-shell compounds were typically 4% too high (65 crystals), and static ones under 20 were 4% off (85, mostly measured at room temperature)."}, "notes": ["The indices and the reflectance, at normal incidence, hold well below the gap and above the vibrations, and the polarisability is by Clausius and Mossotti's relation. A single permittivity is a mean over directions, and the single index and the reflectance follow from the mean electronic permittivity. The principal indices are listed lowest first, and the birefringence is their spread.", "Tensors have x along a and y in the plane of a and b, and a Born tensor is that of the atom at its site's listed position, with a row for each direction of the field. An element's sites are numbered in the structure's order.", "The listed frequencies are harmonic, at Γ and transverse, with each degenerate set given once. Stability away from Γ wasn't calculated.", "The remaining notes are on the crystal's structure and ground state.", "The gap in r²SCAN is typically 20 to 30% too narrow, by our tests."], "caution": "Some of these results are doubtful; see the notes after them.", "values": {"static_permittivity": 15.2, "electronic_permittivity": 4.75, "ionic_permittivity": 10.4, "refractive_index": 2.18, "principal_refractive_indices": [2.159, 2.187, 2.19], "birefringence": 0.031, "reflectance_below_the_gap": 0.138, "electronic_polarisability_Å3_per_formula_unit": 11.7, "static_permittivity_tensor": [[14.5, 0, 2.4], [0, 13.9, 0], [2.4, 0, 17.1]], "electronic_permittivity_tensor": [[4.7, 0, 0.06], [0, 4.78, 0], [0.06, 0, 4.76]], "born_charges_e": [{"site": "Li", "mean": 1.01, "tensor": [[1.07, -0.03, 0], [-0.05, 0.99, 0.02], [-0.01, 0, 0.98]]}, {"site": "Ca1", "mean": 2.36, "tensor": [[2.59, 0.16, -0.14], [0.2, 2.22, 0.13], [-0.1, 0.1, 2.28]]}, {"site": "Ca2", "mean": 2.24, "tensor": [[1.81, -0.03, -0.1], [0.06, 2.45, 0.1], [-0.08, 0.15, 2.45]]}, {"site": "Si", "mean": 2.4, "tensor": [[2.18, -0.66, 0.56], [-0.73, 2.49, 0.26], [0.5, -0.05, 2.53]]}, {"site": "N1", "mean": -2.71, "tensor": [[-2.55, 0.06, -0.49], [0.09, -2.66, 0.15], [-0.34, 0.11, -2.91]]}, {"site": "N2", "mean": -2.64, "tensor": [[-2.3, -0.32, 0.13], [-0.33, -3.12, 0.09], [-0.03, -0.1, -2.51]]}, {"site": "N3", "mean": -2.66, "tensor": [[-2.8, -0.41, 0.04], [-0.27, -2.37, -0.33], [0.06, -0.37, -2.82]]}], "infrared_active_frequencies_cm-1": [106, 146, 149, 166, 170, 174, 184, 193, 198, 220, 237, 249, 284, 293, 295, 319, 322, 330, 348, 379, 379, 401, 417, 461, 463, 473, 488, 537, 540, 568, 581, 624, 636, 736, 773, 776, 781, 887, 907], "permittivity_that_each_adds": [0.43, 1.02, 0.07, 0.92, 0.01, 1.18, 0.65, 0.28, 0.19, 0.04, 0.19, 1.2, 0.54, 0.5, 0.09, 0.43, 0.2, 0.05, 0.25, 0.03, 0.11, 0.1, 0.09, 0.28, 0.2, 0.22, 0.0, 0.08, 0.04, 0.03, 0.0, 0.0, 0.31, 0.19, 0.18, 0.11, 0.04, 0.15, 0.04], "other_optical_frequencies_cm-1": [87, 120, 141, 141, 158, 174, 191, 210, 213, 221, 234, 249, 252, 259, 278, 313, 315, 324, 344, 346, 397, 397, 399, 409, 413, 443, 449, 449, 470, 480, 510, 550, 574, 576, 610, 617, 749, 760, 814, 828, 894, 935], "highest_polar_longitudinal_frequency_cm-1": 950}, "structure": {"cell": {"a": 6.214, "b": 5.935, "c": 9.608, "beta": 95.21}, "sites": [["Li", "4e", 0.1698, 0.1365, 0.0861], ["Ca", "4e", 0.0863, 0.6913, 0.169], ["Ca", "4e", 0.4457, 0.1313, 0.8413], ["Si", "4e", 0.3469, 0.5989, 0.9246], ["N", "4e", 0.2362, 0.0254, 0.275], ["N", "4e", 0.2382, 0.6374, 0.4512], ["N", "4e", 0.3562, 0.069, 0.5797]], "relaxed_in": "r²SCAN", "starting_structure": "a calculated one from the Materials Cloud three-dimensional crystals database, as copied in the data set Massive Atomic Diversity"}, "ground_state": {"method": "r²SCAN", "program": "dft", "energy_above_hull_meV_per_atom": 49, "magnetic_order": "none"}, "notes_on_the_results": {"notes": ["The k-mesh may be coarse for the vibrations. It wasn't refined further, since a small error in their forces would change the static permittivity by under 4%.", "Of the 10.4 that the ions add to the mean permittivity, 1.20 comes from the vibration at 249 cm⁻¹ (kinetic energy 69% Ca and 24% N), 1.18 from that at 174 cm⁻¹ (64% Ca, 20% N and 15% Si) and 1.02 from that at 146 cm⁻¹ (81% Ca and 10% N). The lowest vibration that adds 0.1 or more is at 106 cm⁻¹ (79% Ca and 10% N), and adds 0.43. The polar vibrations' mean frequency, weighted by what each adds and taken over inverse squares, is 205 cm⁻¹.", "The lowest optical vibration's kinetic energy is 64% Ca, 22% N and 12% Li, and the highest one's 69% N and 29% Si.", "The structure's symmetry forbids piezoelectricity."]}, "run_times": {"this_property": ["r²SCAN DFPT Γ-point phonons, permittivity and Born charges with their ground state (28 atoms, 24 k-points, further k-points of its own for the field's response): 42 s on 16 vCPUs (AMD EPYC)."]}}